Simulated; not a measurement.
{"formula": "Ca3Ga3TaSi2O14", "space_group": "P321", "property": "the elastic constants, and the bulk, shear and Young's moduli, in a hybrid", "method": {"name": "small strains in a hybrid, starting from the crystal as relaxed in B3LYP", "program": "dft", "run_in": "B3LYP", "as_run": ["There are no elastic constants in B3LYP. A strained cell's energy doesn't fit a stress that is linear in the strain, as happens near an instability. That was in r²SCAN at the hybrid's lattice, where the cells are first relaxed, so none was run in the hybrid."], "in_general": "The crystal is strained slightly along each independent direction, in the hybrid that relaxed it and its own magnetic order. Each cell's atoms are relaxed on a coarse k-mesh, and r²SCAN's change of stress on a fine one corrects for that, except in a magnetic or correlated insulator, or where a strain nearly closes r²SCAN's gap. The moduli are Hill's means at 0 K. The DFT code relaxes the crystal and each strained cell's atoms, and gives the stresses. Our own scripts combine them and fit the constants."}, "structure": {"cell": {"a": 8.218, "c": 5.006}, "sites": [["Ca", "3e", 0.4208, 0, 0], ["Ga", "3f", 0.7402, 0, 0.5], ["Ta", "1a", 0, 0, 0], ["Si", "2d", "1/3", "2/3", 0.5504], ["O", "2d", "1/3", "2/3", 0.2318], ["O", "6g", 0.0899, 0.2248, 0.2342], ["O", "6g", 0.1545, 0.6739, 0.6871]], "relaxed_in": "B3LYP", "starting_structure": "a measured one from the Crystallography Open Database"}, "values": {"bulk_modulus_in_GPa": null, "shear_modulus_in_GPa": null, "Young's_modulus_in_GPa": null}, "notes_on_the_results": {"notes": ["There are no elastic constants in B3LYP. A strained cell's energy doesn't fit a stress that is linear in the strain, as happens near an instability. That was in r²SCAN at the hybrid's lattice, where the cells are first relaxed, so none was run in the hybrid."]}, "run_times": {"this_calculation": ["r²SCAN relaxation in a fixed cell for the elastic constants, 5 runs (23 atoms, 72 k-points): from 12 s (5 steps) to 1.7 min (7 steps) on 16 vCPUs, summing to 3.7 min."]}}